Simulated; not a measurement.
{"formula": "Au2Zn", "space_group": "I4/mmm", "property": "Bader charges", "method": {"name": "r²SCAN, with Bader's analysis of the density", "program": "our DFT code", "known_error": "In our tests on over 100 crystals, our DFT code's and VASP's mean charges of an element differed by 0.01 e in the median, and by about 0.3 e at most, in perchlorates, where our DFT code's match a calculation with all the electrons."}, "notes": ["A Bader charge is not an oxidation state: in a salt it's usually smaller, and in an alloy it also counts how the atoms share the space.", "Our own script averages the atoms' charges, and gives any maximum of the density on a bond between two like atoms of a non-metal or metalloid to those atoms.", "Electrons between the atoms, as in an electride, count as an atom's unless the density has a maximum there.", "The values leave out spin–orbit coupling."], "structure": {"cell": {"a": 3.013, "c": 10.744}, "sites": [["Au", "4e", 0, 0, 0.3458], ["Zn", "2a", 0, 0, 0]], "relaxed_in": "r²SCAN", "starting_structure": "a calculated one, made by putting other elements into a structure from the Materials Project or the Crystallography Open Database and relaxing it with the learned potential PET-OMat"}, "values": {"mean_charges_e": {"Au": -0.33, "Zn": 0.66}, "mean_basin_volumes_Å3": {"Au": 18.9, "Zn": 10.9}}, "ground_state": {"method": "r²SCAN", "program": "our DFT code", "energy_above_hull_meV_per_atom": 7, "magnetic_order": "none"}, "run_times": {"this_property": ["Our DFT code, r²SCAN single point with Bader charges (3 atoms, 4,608 k-points): 13 s on 4 vCPUs (AMD EPYC)."]}}